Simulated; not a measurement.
{"formula": "ScZr5N4", "space_group": "C2/m", "property": "surface energy and work function", "of": {"face": "(2 0 -1)", "termination": "half a plane of Zr, with Zr at 0.12 Å and 2 N at 1.35 Å beneath it as cut"}, "method": {"name": "r²SCAN on a slab", "program": "dft", "known_error": "In our r²SCAN tests, work functions were 0.2 eV too low on average and up to 0.7 (37 faces of 16 crystals), and five elements' mean surface energies within 21% of measurement; compounds' are untested."}, "notes": ["The surface stress is rough: in our test on one face of a metal, it went from 0.8 to 1.9 N/m with the mesh and the thickness.", "The cut leaves half of one plane on each side, and a face that ends in a whole plane can have very different values.", "The cut breaks 44.1 Zr–Zr (3.19 to 3.51 Å), 14.7 Zr–N (2.30 to 2.33 Å) and 3.7 Sc–Zr (3.30 Å) bonds per nm², for the two new faces together.", "The slab is bare and stoichiometric. A learned potential (PET-OMat) chose its cut and starting positions, from which r²SCAN relaxed it. A reconstruction may have been missed, and no other thickness was tried."], "structure": {"cell": {"a": 13.84, "b": 3.278, "c": 6.591, "beta": 104.25}, "sites": [["Sc", "2a", 0, 0, 0], ["Zr", "2c", 0, 0, 0.5], ["Zr", "4i", 0.3316, 0, 0.6827], ["Zr", "4i", 0.3374, 0, 0.1528], ["N", "4i", 0.166, 0, 0.0833], ["N", "4i", 0.4963, 0, 0.7494]], "relaxed_in": "r²SCAN", "starting_structure": "a calculated one from the Alexandria database", "slab": {"atoms": 60, "thickness_A": 16.0, "surface_cell": {"a": 3.28, "b": 16.6, "gamma": 90.0}}}, "values": {"surface_energy_J_per_m2": 2.38, "work_function_eV": 3.63, "tensile_surface_stress_averaged_over_directions_N_per_m": 1.5, "outer_atoms_move_out_from_slab_middle_A": {"Zr": -0.41}}, "ground_state": {"method": "r²SCAN", "program": "dft", "energy_above_hull_meV_per_atom": 66, "magnetic_order": "none"}, "notes_on_the_results": {"notes": ["Another cut of this face gives 2.45 J/m², as the mean of its two sides."]}, "run_times": {"this_property": ["The learned potential PET-OMat, first guess at the structure, which DFT may not use (10 atoms): 10 s on 4 vCPUs (AMD EPYC).", "The learned potential PET-OMat, screening and relaxations of candidate slabs, 4 runs (at most 112 atoms): from 21 s (1 face) to 4.2 min (17 faces) on 16 vCPUs, summing to 6.1 min.", "r²SCAN relaxation in a fixed cell, 5 runs (cell with vacuum): from 22 s (20 atoms, 66 k-points, 5 steps) to 95 s (60 atoms, 33 k-points, 7 steps) on 16 vCPUs, summing to 5.1 min.", "r²SCAN single point, 9 runs: from 21 s (20 atoms, 153 k-points, cell with vacuum) to 1.9 min (30 atoms, 119 k-points, cell with vacuum) on 16 vCPUs (AMD EPYC), summing to 7.6 min.", "r²SCAN single point (10 atoms, 1,530 k-points): 97 s on 4 vCPUs (Intel Xeon 6975P-C).", "Together these used 5.1 vCPU-hours.", "These runs were for 5 cuts of its faces together."]}}